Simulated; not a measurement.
{"material": "amorphous Si₄O₅N₂", "defect": "Cl in place of O", "method": "These results are calculated by density functional theory, in the hybrid HSE06 unless a key names another functional. The film is modelled by 6 periodic cells, with no surface, which were chosen from 32 for a low energy, a wide gap and few dangling bonds. First learned NEP potentials quenched them from the melt at about 4 K/ps and a chosen density, with springs against gas molecules, and the learned PET-MAD-S 1.6 annealed those. r²SCAN then aged each by keeping whichever of over 100 local disturbances lowered it, and r²SCAN+rVV10 relaxed it to zero stress. Plain r²SCAN then relaxed its atoms once more. Each site is a random O atom of a cell. The film only relaxes about the defect, and isn't melted or annealed with it, so an impurity that was there during growth may be bonded otherwise. Our plane-wave PAW DFT code relaxed each charge at fixed volume and spin, first in r²SCAN (500 eV) from distorted starts and from the neighbouring charges' structures, and then in HSE06 (450 eV) from the best of those, at the k-point (¼, ¼, ¼), with Γ too for the band edges. Spin–orbit coupling and zero-point motion are left out. Charged cells have Kumagai and Oba's correction, and vertical levels that of Gake et al., both in our own code, with the film's dielectric constants from perturbation theory in r²SCAN, at Γ in one to three of its cells.", "known_error": "In our tests, mostly on vacancies, H and main-group guests in oxides and nitrides, a site's thermodynamic level in HSE06 moved by 0.05 eV in VASP at the same structures (root mean square), by 0.2 in a cell four times as large, and by 0.2 with 60% more starts, which moved a mean of six sites by 0.1. Most hardly moved, and a few by 1 eV or more. Those starts moved HSE06's vertical levels by 0.4 eV, and formation energies in both HSE06 and r²SCAN by 0.2, apart from two sites in Si₃N₄. Where we compared them, HSE06's gaps of such cells lay from about 1.5 eV under measured ones (SiO₂ and AlN) to about 1 over (Nb₂O₅), so whether a level near an edge is in a real film's gap isn't settled.", "check_against_measurements": "We found no measured level of an identified defect in an amorphous nitride. In HSE06, eleven vertical levels in amorphous oxides were 0.9 eV from measured absorption, photoemission and detrapping energies (root mean square), which misses our bar of 0.6, though an absorption also has the attraction that these leave out. The error in a change was 1.2 eV, against 2.1 for predicting none. HSE06's thermodynamic levels in two silicate glasses failed against redox potentials in melts: under 80% of pairs were in order, and changes were worse than predicting none. A melt compensates each charge and these cells don't, and the errors follow the defect's charge, by about 1 eV for each unit.", "warnings": ["Some of these results are doubtful; see the notes after them."], "definitions": "A level is the Fermi level at which two relaxed charges are equal in energy, whatever barrier lies between them. A vertical level keeps the atoms of its first charge, and has no attraction between electron and hole. Each method's edges are its own highest filled and lowest empty levels of the same cell with nothing added. They can be tail states, and they and the film's own traps can lie on the miscoordinated atoms that a fast quench leaves. U is the level at which a charge gains an electron less that at which it loses one. It is given only at sites where every carrier is on or beside the defect, so its mean needn't be the difference of the mean levels. A carrier counts as spread if under about half of it lies in a sphere of 15 atoms' volume. So small a cell can't hold a shallow, hydrogen-like state. A state with no unpaired electron is spin-restricted. Each method has its own state of each charge, which is the lowest that it found, except that one with a spread carrier has to be 0.7 eV lower to count, and one with a carrier trapped elsewhere 0.5 eV. Charges that weren't tried can be lower, as the film itself can trap further carriers. A bond is any contact within 0.45 Å of the covalent radii's sum that no third atom bridges at over 80°. Formation energies have the Fermi level at the method's own valence edge, and exchange atoms with Cl₂ molecules and O₂ molecules. They leave out what the glass itself gained, where undoing the defect shows a gain. An atom's spin or share is that in its Voronoi cell.", "charges_tried": ["+1", "0", "−1"], "site": "5 of 6", "place_angstrom": [0.22, 10.03, 10.8], "bonds_of_the_O_that_was_there_in_r2scan": "Si at 1.64, Si at 1.64 Å", "the_host_cells_atoms_by_number_of_bonds_in_r2scan": {"N": {"2": 1, "3": 19}, "O": {"2": 49, "3": 1}, "Si": {"4": 40}}, "structure_before_relaxing_made_from_the_r2scan_host": {"lattice_angstrom": [[11.436, -0.091, 0.064], [-0.092, 11.406, 0.148], [0.065, 0.148, 11.152]], "positions_angstrom": {"N1": [10.45, 8.49, 7.92], "N2": [9.74, 11.21, 1.17], "N3": [2.96, 6.52, 1.05], "N4": [5.6, 7.33, 1.32], "N5": [2.16, 5.39, 9.82], "N6": [3.51, 3.82, 0.92], "N7": [4.33, 5.38, 3.16], "N8": [11.22, 1.05, 9.98], "N9": [2.45, 9.31, 1.1], "N10": [0.33, 5.61, 5.06], "N11": [7.03, 7.51, 9.93], "N12": [4.31, 1.19, 1.29], "N13": [8.2, 6.93, 7.5], "N14": [7.2, 0.73, 1.1], "N15": [5.28, 9.98, 1.99], "N16": [6.26, 11.31, 6.02], "N17": [2.19, 2.65, 9.19], "N18": [9.1, 6.66, 4.91], "N19": [1.09, 6.95, 7.54], "N20": [9.8, 6.37, 9.81], "O21": [4.19, 5.6, 5.84], "O22": [6.23, 3.07, 0.58], "O23": [2.22, 8.06, 9.94], "O24": [4.86, 5.73, 10.52], "O25": [0.94, 4.33, 7.57], "O26": [7.29, 8.11, 3.23], "O27": [6.69, 2.39, 7.07], "O28": [11.41, 8.08, 5.4], "O29": [8.11, 5.45, 2.86], "O30": [5.93, 6.0, 7.82], "O31": [3.61, 6.83, 8.09], "O32": [10.62, 11.05, 7.28], "O33": [7.74, 1.95, 4.75], "O34": [1.38, 9.65, 6.94], "O35": [5.77, 0.77, 3.4], "O36": [5.89, 3.79, 4.95], "O37": [8.21, 4.31, 6.11], "O38": [3.22, 10.98, 3.24], "O39": [0.96, 0.05, 1.4], "O40": [11.27, 3.72, 9.96], "O41": [10.38, 4.05, 3.48], "O42": [2.35, 0.18, 10.29], "O43": [8.47, 3.08, 1.95], "O44": [10.83, 7.11, 2.96], "O45": [11.01, 2.24, 1.1], "O46": [3.73, 8.16, 3.11], "O47": [1.71, 4.38, 3.02], "O48": [0.44, 7.33, 0.61], "O49": [10.23, 5.76, 7.17], "O50": [4.71, 2.51, 9.94], "O51": [1.6, 0.58, 7.84], "O52": [6.08, 8.7, 7.55], "O53": [3.87, 2.71, 3.37], "O54": [4.31, 1.54, 7.54], "O55": [10.2, 5.16, 1.26], "O56": [7.99, 11.05, 3.52], "O57": [0.58, 2.87, 4.9], "O58": [8.27, 10.01, 7.29], "O59": [7.67, 9.54, 1.24], "O60": [1.11, 0.33, 5.26], "O61": [4.05, 4.14, 7.96], "O62": [9.16, 7.47, 0.86], "O63": [9.38, 10.39, 9.61], "O64": [6.46, 6.28, 4.73], "O65": [7.49, 5.68, 11.44], "O66": [6.15, 11.28, 8.44], "O67": [10.83, 0.9, 3.4], "O68": [8.9, 2.52, 10.7], "O69": [1.83, 1.58, 3.05], "Si70": [0.71, 1.43, 4.19], "Si71": [5.82, 1.01, 7.18], "Si72": [3.29, 4.06, 2.65], "Si73": [7.16, 3.13, 5.7], "Si74": [1.98, 7.77, 0.42], "Si75": [6.14, 6.56, 11.08], "Si76": [6.46, 8.71, 1.93], "Si77": [10.53, 6.76, 1.38], "Si78": [0.43, 4.24, 4.03], "Si79": [8.2, 10.95, 1.85], "Si80": [5.21, 5.24, 4.64], "Si81": [10.77, 6.86, 4.54], "Si82": [9.67, 10.0, 8.05], "Si83": [0.43, 5.59, 6.76], "Si84": [7.76, 6.69, 3.84], "Si85": [3.83, 2.69, 8.61], "Si86": [10.4, 10.98, 10.72], "Si87": [9.7, 7.01, 8.34], "Si88": [2.21, 6.85, 8.86], "Si89": [10.54, 2.49, 10.7], "Si90": [0.77, 11.15, 6.87], "Si91": [4.67, 2.62, 0.38], "Si92": [5.69, 0.29, 1.81], "Si93": [3.62, 9.64, 2.38], "Si94": [8.71, 5.83, 6.33], "Si95": [0.4, 8.38, 6.9], "Si96": [3.38, 1.22, 2.77], "Si97": [1.27, 4.06, 9.17], "Si98": [7.68, 2.35, 0.74], "Si99": [6.68, 10.19, 7.3], "Si100": [4.44, 5.62, 7.44], "Si101": [7.05, 0.5, 4.37], "Si102": [8.53, 6.79, 10.74], "Si103": [6.75, 7.35, 8.24], "Si104": [4.18, 6.84, 2.22], "Si105": [1.48, 10.52, 0.4], "Si106": [1.43, 1.13, 9.33], "Si107": [9.27, 4.42, 2.36], "Si108": [3.35, 5.38, 11.11], "Si109": [11.04, 0.76, 1.8], "Cl110": [0.22, 10.03, 10.8]}}, "gap_in_hse06_ev": 5.08, "gap_in_r2scan_ev": 4.14, "levels": [{"charges": "+1/0", "above_valence_edge_in_hse06_ev": 3.21, "below_conduction_edge_in_hse06_ev": 1.88, "above_valence_edge_in_r2scan_ev": 2.46, "notes_on_hse06": ["Here a carrier lies mainly on the film's atoms beyond the defect's first neighbours at charge 0, in a trap that the film has anyway or that the defect made."]}, {"charges": "0/−1", "above_valence_edge_in_hse06_ev": 2.7, "below_conduction_edge_in_hse06_ev": 2.38, "above_valence_edge_in_r2scan_ev": 2.15, "notes_on_hse06": ["Here a carrier lies mainly on the film's atoms beyond the defect's first neighbours at charge 0 and −1, in a trap that the film has anyway or that the defect made."]}, {"charges": "+1/−1", "above_valence_edge_in_hse06_ev": 2.95, "below_conduction_edge_in_hse06_ev": 2.13, "above_valence_edge_in_r2scan_ev": 2.31, "notes_on_hse06": ["Here a carrier lies mainly on the film's atoms beyond the defect's first neighbours at charge −1, in a trap that the film has anyway or that the defect made."]}], "states_in_hse06": [{"charge": "+1", "unpaired_electrons": 0, "lowest_of_the_charges_tried_at_fermi_levels": "below 2.95 eV", "formation_energy_in_hse06_ev": 2.61, "formation_energy_in_r2scan_ev": 3.21, "correction_included_in_hse06_ev": 0.43, "bonds_of_the_added_Cl": "Si at 2.14, Si at 2.19 Å", "unpaired_electrons_tried_in_either_method": [0], "starts": {"HSE06": 1, "r²SCAN": 8}, "largest_force_ev_per_angstrom": 0.019, "relaxed_positions_of_atoms_that_moved_over_0.15_angstrom": {"O32": [10.58, 11.09, 7.13], "O39": [0.86, -0.07, 1.28], "O58": [8.22, 10.0, 7.09], "O63": [9.2, 10.6, 9.4], "O69": [1.79, 1.52, 2.9], "Si82": [9.59, 10.06, 7.88], "Si86": [10.13, 11.21, 10.56], "Cl110": [0.08, 9.67, 10.44]}}, {"charge": "0", "unpaired_electrons": 1, "carriers": "some trapped elsewhere in the film", "formation_energy_in_hse06_ev": 5.81, "formation_energy_in_r2scan_ev": 5.67, "bonds_of_the_added_Cl": "Si at 2.02 Å", "atoms_with_most_spin": [{"atom": "Si105", "spin": 0.54, "from_the_added_atom_angstrom": 3.0, "bonds": "O at 1.61, O at 1.62, N at 1.73 Å"}, {"atom": "N12", "spin": 0.12, "from_the_added_atom_angstrom": 5.9, "bonds": "Si at 1.71, Si at 1.72, Si at 1.74 Å"}], "other_minima": [{"uncorrected_energy_over_this_in_hse06_ev": 0.31, "unpaired_electrons": 1}, {"uncorrected_energy_over_this_in_hse06_ev": 0.62, "unpaired_electrons": 1, "carriers": "on or beside the defect"}], "unpaired_electrons_tried_in_either_method": [1], "starts": {"HSE06": 4, "r²SCAN": 14}, "largest_force_ev_per_angstrom": 0.029, "relaxed_positions_of_atoms_that_moved_over_0.15_angstrom": {"N1": [10.34, 8.55, 7.8], "N2": [9.62, 11.27, 1.0], "N9": [2.59, 9.33, 1.15], "O32": [10.55, 11.07, 7.08], "O39": [0.75, -0.2, 1.18], "O42": [2.26, 0.08, 10.1], "O51": [1.48, 0.68, 7.69], "O58": [8.2, 9.98, 7.03], "O60": [1.1, 0.27, 5.11], "O63": [9.13, 10.66, 9.34], "O67": [10.79, 0.82, 3.26], "O69": [1.74, 1.47, 2.82], "Si70": [0.67, 1.36, 4.03], "Si82": [9.56, 10.06, 7.86], "Si86": [10.17, 11.1, 10.51], "Si105": [2.1, 10.92, 0.67], "Si109": [10.99, 0.69, 1.65], "Cl110": [-0.03, 9.6, 10.32]}}, {"charge": "−1", "unpaired_electrons": 0, "carriers": "some trapped elsewhere in the film", "lowest_of_the_charges_tried_at_fermi_levels": "above 2.95 eV", "formation_energy_in_hse06_ev": 8.52, "formation_energy_in_r2scan_ev": 7.82, "correction_included_in_hse06_ev": 0.39, "bonds_of_the_added_Cl": "Si at 2.02 Å", "shortest_new_or_shortened_unbridged_contacts_between_the_films_cations": ["Si96–Si105 at 2.31 Å"], "trapped_pairs": [{"what": "a pair of electrons", "mainly_on": [{"atom": "Si105", "share": 0.27, "from_the_added_atom_angstrom": 3.2, "bonds": "O at 1.63, O at 1.64, N at 1.77, Si at 2.31 Å"}, {"atom": "N12", "share": 0.18, "from_the_added_atom_angstrom": 5.9, "bonds": "Si at 1.66, Si at 1.68, Si at 1.82 Å"}, {"atom": "Si96", "share": 0.17, "from_the_added_atom_angstrom": 5.4, "bonds": "O at 1.70, O at 1.73, O at 1.77, N at 1.82, Si at 2.31 Å"}]}], "unpaired_electrons_tried_in_either_method": [0, 2], "starts": {"HSE06": 1, "r²SCAN": 22}, "largest_force_ev_per_angstrom": 0.031, "relaxed_positions_of_atoms_that_moved_over_0.15_angstrom": {"N1": [10.31, 8.54, 7.82], "N2": [9.63, 11.28, 1.06], "N9": [2.64, 9.39, 1.16], "N12": [4.51, 1.25, 1.22], "N15": [5.37, 10.03, 2.15], "O22": [6.33, 3.14, 0.47], "O35": [5.86, 0.91, 3.45], "O39": [0.62, -0.41, 1.26], "O48": [0.56, 7.38, 0.73], "O53": [3.54, 2.51, 3.16], "O58": [8.2, 10.0, 7.13], "O63": [9.13, 10.64, 9.44], "O67": [10.64, 0.78, 3.38], "O69": [1.49, 1.39, 2.83], "Si70": [0.55, 1.36, 4.12], "Si74": [2.08, 7.89, 0.48], "Si82": [9.55, 10.06, 7.96], "Si86": [10.21, 11.09, 10.6], "Si93": [3.73, 9.62, 2.51], "Si96": [3.07, 1.03, 2.31], "Si105": [2.06, 11.04, 0.86], "Cl110": [0.02, 9.61, 10.26]}}], "notes_on_the_results": {"warnings": ["HSE06 often shares a hole between two O in silica, as at five of our six sites of Al there, where spin resonance finds it on one."]}}